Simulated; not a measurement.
{"formula": "Ni3(AsO4)2", "space_group": "P-1", "property": "lattice thermal conductivity", "of": {"temperature_K": 300}, "method": {"name": "the phonons' Boltzmann equation with three-phonon, four-phonon and isotope scattering but none by spins, and wave-like tunnelling between branches, on forces from r²SCAN+U", "program": "The DFT code, phono3py 4.13 and FourPhonon 1.3, with our own scripts for the force constants", "known_error": "In our test of r²SCAN near 300 K on 44 crystals that are bonded in three dimensions, it lay typically 13% above single crystals' measured values and 50% above polycrystals', and one in ten was off by a factor of 2. None of those was a metal or a magnet, or held hydrogen."}, "notes": ["The crystal is taken as perfectly ordered, and any mixing of its elements on one kind of site, as in a solid solution, would usually lower the conductivity, and greatly if their masses differ widely.", "The conductivity is a mean over directions, for the perfect lattice as it is at 0 K, whether or not that survives to this temperature.", "The force constants were fitted to the forces in 70 randomly displaced supercells, with Born charges found by perturbation theory with PBEsol+U, on the crystal as relaxed in that, with a U of 6.2 eV on Ni.", "The forces are those of the antiferromagnetic state that was calculated, at 0 K. Heat that the spins carry is left out, and so is their scattering of phonons. That scattering would lower the lattice's part, above all where the spins are disordered. In our test at 300 K, MnF₂, MnO and MnTe, and NiO and Fe₂O₃ with a U, came out at 0.7 to 1.4 times their measured conductivities, but Cr₂O₃ at 3.4 times.", "The strongest bonds set the cubic forces' share, which says little of a loosely held atom.", "The carriers' medians are weighted by the heat that each mode carries, and that of the free path needn't be the product of the other two. These medians follow whichever modes still carry the heat, so more scattering can raise them.", "Branches are counted from the lowest at each wavevector.", "The phonons' mesh has 567 wavevectors, and a listed mode's share of the heat is that of all its equivalent wavevectors together. The modes nearest Γ also stand for the longer waves that the mesh misses, so their shares, and those of the lowest frequencies, depend on the mesh.", "Tunnelling between branches is in the conductivity, and is left out of the shares of the heat and of the medians.", "An element's sites are numbered in the order in which the structure lists them.", "The heat capacity and the diffusivity too are the vibrations' alone.", "Wavevectors q are in the reciprocal axes of the conventional cell.", "The remaining notes are on the crystal's structure and ground state.", "In our tests on oxides of divalent Mn or Ni, the gap in r²SCAN with a U was mostly too narrow, by up to 1.8 eV.", "r²SCAN+U can choose the wrong magnetic order, or give one to a crystal that really has none."], "structure": {"cell": {"a": 5.037, "b": 5.186, "c": 6.509, "alpha": 60.9, "beta": 78.53, "gamma": 70.4}, "sites": [["Ni", "1a", 0, 0, 0], ["Ni", "2i", 0.2532, 0.1656, 0.3653], ["As", "2i", 0.3664, 0.375, 0.7745], ["O", "2i", 0.1731, 0.7247, 0.5902], ["O", "2i", 0.2011, 0.2281, 0.0426], ["O", "2i", 0.3185, 0.5993, 0.196], ["O", "2i", 0.3403, 0.1168, 0.6861]], "relaxed_in": "r²SCAN+U (U = 2.4 eV on Ni)", "starting_structure": "a calculated one from the Open Quantum Materials Database"}, "values": {"conductivity_W_per_m_K": 4.9, "conductivity_by_axis_W_per_m_K": {"a": 5.5, "b": 5.2, "c": 4.8}, "principal_conductivities_W_per_m_K": [3.7, 4.9, 6.1], "isotopically_pure_conductivity_W_per_m_K": 4.9, "conductivity_in_100_nm_grains_W_per_m_K": 3.8, "conductivity_by_axis_within_one_100_nm_grain_W_per_m_K": {"a": 4.3, "b": 3.8, "c": 3.6}, "frequency_below_which_heat_is_carried_in_100_nm_grains_cm-1": {"50%": 101, "90%": 236}, "percent_of_heat_by_the_lowest_three_branches_in_100_nm_grains": 58, "lattice_thermal_diffusivity_mm2_per_s": 1.7, "isochoric_heat_capacity_MJ_per_m3_K": 2.83, "heat_carriers": {"median_free_path_nm": 18, "median_speed_km_per_s": 3.3, "median_lifetime_ps": 4.7, "percent_of_heat_capacity_that_carries_half_the_heat": 1.1}, "frequency_below_which_heat_is_carried_cm-1": {"50%": 76, "90%": 212}, "percent_of_heat_by_frequency_cm-1": {"0 to 50": 28, "50 to 100": 31, "100 to 150": 20, "150 to 200": 9, "200 to 250": 5, "250 to 300": 2, "over 300": 5}, "percent_of_heat_by_branch": {"1": 19, "2": 26, "3": 22, "4": 8, "5": 4, "6": 3, "7 to 39": 19}, "modes_that_carry_the_most_heat": [{"branch": 3, "at": "q = (0, 1/9, 1/9)", "equivalent_wavevectors": 2, "frequency_cm-1": 49, "speed_km_per_s": 6.2, "lifetime_ps": 27, "percent_of_heat": 4.1}, {"branch": 3, "at": "q = (1/9, 1/9, 1/9)", "equivalent_wavevectors": 2, "frequency_cm-1": 65, "speed_km_per_s": 6.9, "lifetime_ps": 15, "percent_of_heat": 3.0}, {"branch": 3, "at": "q = (1/9, 0, 0)", "equivalent_wavevectors": 2, "frequency_cm-1": 49, "speed_km_per_s": 6.5, "lifetime_ps": 12, "percent_of_heat": 2.0}, {"branch": 2, "at": "q = (0, 0, 1/7)", "equivalent_wavevectors": 2, "frequency_cm-1": 30, "speed_km_per_s": 3.9, "lifetime_ps": 25, "percent_of_heat": 1.6}, {"branch": 3, "at": "q = (0, 0, 1/7)", "equivalent_wavevectors": 2, "frequency_cm-1": 49, "speed_km_per_s": 5.8, "lifetime_ps": 11, "percent_of_heat": 1.6}, {"branch": 1, "at": "q = (1/9, 1/9, 1/9)", "equivalent_wavevectors": 2, "frequency_cm-1": 32, "speed_km_per_s": 3.5, "lifetime_ps": 31, "percent_of_heat": 1.6}, {"branch": 2, "at": "q = (1/9, 0, 0)", "equivalent_wavevectors": 2, "frequency_cm-1": 31, "speed_km_per_s": 4.0, "lifetime_ps": 24, "percent_of_heat": 1.5}, {"branch": 2, "at": "q = (1/9, 1/9, −2/63)", "equivalent_wavevectors": 2, "frequency_cm-1": 37, "speed_km_per_s": 3.5, "lifetime_ps": 28, "percent_of_heat": 1.3}], "heat_capacity_weighted_anharmonic_linewidth_percent_of_frequency": 2.5, "cubic_forces_at_classical_thermal_displacements_percent_of_harmonic": 15, "four_phonon_percent_of_heat_carrying_phonons_scattering": 13, "tunnelling_percent_of_conductivity": 8}, "ground_state": {"method": "r²SCAN+U", "program": "dft", "energy_above_hull_meV_per_atom": 59, "magnetic_order": "antiferromagnetic"}, "notes_on_the_results": {"notes": ["The direction of the lowest principal value lies 45° from c.", "The conductivity would be 19% higher without four-phonon scattering, and unchanged in the relaxation-time approximation.", "Our own correction for the longest sound waves, which phono3py's mesh samples poorly, gives 13% of the conductivity.", "The grains' walls are taken to scatter every phonon. The conductivity in grains includes 0.38 W/(m K) of tunnelling, which was calculated again with the walls' scattering added to the modes' widths. The values by axis within one grain include tunnelling.", "Tunnelling isn't calculated again for the mean values without four-phonon scattering and with one isotope of each element, but is held at 0.37 W/(m K).", "By the fitted force constants, the lowest optical mode at Γ is 100 cm⁻¹, with 85% of its kinetic energy on Ni (81% on Ni1); and the lowest mode of the waves that double the cell, at q = (0, 1/2, 0), is 73 cm⁻¹, with 80% of its kinetic energy on Ni (72% on Ni1) and 11% on As. A mode can be low because its atoms are heavy, so these shares needn't show which atom is held most loosely.", "A separate calculation of its harmonic spectrum, by frozen waves, found no imaginary mode at its own wavevectors.", "The remaining notes are on the crystal's structure and ground state.", "The crystal lies 59 meV per atom above another structure of this formula, a measured one (COD 9007685) in space group Cmce."]}, "run_times": {"this_property": ["Drawing of randomly displaced supercells: 3 s on 4 vCPUs (AMD EPYC).", "r²SCAN+U single point, 74 runs (spin-polarised): from 25 s (78 atoms, 4 k-points) to 5.0 min (130 atoms, 6 k-points) on 16 vCPUs (Intel Xeon), summing to 87 min.", "PBEsol+U single point (26 atoms, 32 k-points, spin-polarised): 42 s on 4 vCPUs (Intel Xeon).", "PBEsol+U single point (26 atoms, 160 k-points, spin-polarised): 34 s on 16 vCPUs (Intel Xeon).", "PBEsol+U relaxation (26 atoms, 32 k-points, spin-polarised, 6 steps): 24 s on 16 vCPUs (Intel Xeon).", "PBEsol+U single point with band energies, 2 runs (26 atoms, 160 k-points, spin-polarised): 66 s (bands at 52 k-points) and 77 s (bands at 131 k-points) on 16 vCPUs (Intel Xeon).", "PBEsol+U DFPT permittivity and Born charges with their ground state (26 atoms, 60 k-points, further k-points of its own for the field's response, spin-polarised): 2.5 min on 16 vCPUs (Intel Xeon).", "phono3py and FourPhonon, phonon Boltzmann transport with three-phonon scattering and randomly sampled four-phonon processes, after a fit of force constants to given forces (13 atoms, 567 three-phonon q-points): 6.5 min on 16 vCPUs (AMD EPYC).", "Together these used 26 vCPU-hours."]}}